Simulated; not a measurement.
{"formula": "Pd6Ga2P", "space_group": "P-62m", "property": "Bader charges", "method": {"name": "r²SCAN, with Bader's analysis of the density", "program": "our DFT code", "known_error": "In our tests on over 100 crystals, our DFT code's and VASP's mean charges of an element differed by 0.01 e in the median, and by about 0.3 e at most, in perchlorates, where our DFT code's match a calculation with all the electrons."}, "notes": ["A Bader charge is not an oxidation state: in a salt it's usually smaller, and in an alloy it also counts how the atoms share the space.", "Our own script averages the atoms' charges, and gives any maximum of the density on a bond between two like atoms of a non-metal or metalloid to those atoms.", "Electrons between the atoms, as in an electride, count as an atom's unless the density has a maximum there."], "values": {"mean_charges_e": {"Pd": -0.21, "Ga": 0.61, "P": 0.02}, "mean_basin_volumes_Å3": {"Pd": 15.9, "Ga": 11.8, "P": 12.0}}, "structure": {"cell": {"a": 6.694, "c": 3.374}, "sites": [["Pd", "3f", 0.2524, 0, 0], ["Pd", "3g", 0.6003, 0, 0.5], ["Ga", "2c", "1/3", "2/3", 0], ["P", "1b", 0, 0, 0.5]], "relaxed_in": "r²SCAN", "starting_structure": "a calculated one from the Alexandria database"}, "ground_state": {"method": "r²SCAN", "program": "our DFT code", "energy_above_hull_meV_per_atom": 0, "magnetic_order": "none"}, "run_times": {"this_property": ["Our DFT code, r²SCAN single point with Bader charges (9 atoms, 960 k-points): 45 s on 4 vCPUs (AMD EPYC)."]}}